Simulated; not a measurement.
{"formula": "Fe2Co5AlB2", "space_group": "P4/mbm", "property": "orbital make-up of the electronic states", "method": {"name": "r²SCAN, with Löwdin's projections of the states", "program": "our DFT code", "known_error": "In our tests on 61 crystals, our DFT code and VASP agreed within 0.05 eV on a centre and 1 point on a share nine times in ten, but another choice of orbitals often changes a share by 10 to 60% of itself, and typically moves a centre by 0.1 eV, or by 0.3 for an early metal's d and 0.7 for a metal's p."}, "notes": ["Our DFT code projects the states on free atoms' orbitals, made orthogonal by Löwdin's method, and our own script averages over energy, so counts and shares are approximate.", "A shell's centre is the mean energy of the middle 80% of its filled states, over all its element's atoms, and its marks are the means around their 10% and 90% points. Its count includes its share of the bonds, so a formally empty shell has one too.", "Energies are from the Fermi level, and states are counted down to −12 eV, or −17 for Al 3p and B 2p. A shell may have gaps between its marks, so its centre is a mean and needn't be a level. Weight in a distant band can pull a mark far out, and the centre too.", "Densities of states are of both spins, and are converged to about 5%, except beside narrow peaks and in dips. Those at the Fermi level are averaged over about 0.1 eV, so beside a steep edge they take in its tail.", "The rest of the states lies in shells that aren't named, such as most elements' outer s, or in no orbital, as between the atoms. Most metals' empty p shells aren't projected on, so their neighbours' counts and shares take in part of that weight.", "The remaining notes are on the crystal's structure and ground state.", "r²SCAN puts the magnetic metals Cr, Fe and Co too low in energy beside many of their compounds, so one that has been made can seem unstable, most of all where that element is among its competing phases.", "r²SCAN can give a metal moments that are too large, or that the real one lacks, and can choose the wrong order."], "values": {"filled_shells": {"Fe 3d": {"electrons_per_atom": 6.5, "centre_eV": -3.58, "lower_mark_eV": -5.4, "upper_mark_eV": -1.4}, "Co 3d": {"electrons_per_atom": 7.9, "centre_eV": -2.36, "lower_mark_eV": -4.9, "upper_mark_eV": -0.9}, "Al 3p": {"electrons_per_atom": 2.5, "centre_eV": -4.12, "lower_mark_eV": -7.7, "upper_mark_eV": -1.4}, "B 2p": {"electrons_per_atom": 2.7, "centre_eV": -4.91, "lower_mark_eV": -7.5, "upper_mark_eV": -2.1}}, "states_at_the_fermi_level_per_eV_per_atom": 0.29, "mean_states_per_eV_per_atom_in_ranges_from_the_fermi_level": {"−1.5 to 0 eV": 1.01, "−0.3 to 0 eV": 0.35, "0 to 0.3 eV": 0.3, "0 to 1.5 eV": 0.76}, "shares_at_the_fermi_level_percent": {"Co 3d": 62, "B 2p": 12, "Al 3p": 9, "Fe 3d": 6, "the rest": 11}, "states_at_the_fermi_level_per_eV_per_atom_of_its_element": {"Fe 3d": 0.086, "Co 3d": 0.36, "Al 3p": 0.28, "B 2p": 0.18}}, "structure": {"cell": {"a": 8.448, "c": 2.802}, "sites": [["Fe", "4g", 0.1767, 0.6767, 0], ["Co", "2c", 0, 0.5, 0.5], ["Co", "8j", 0.0706, 0.2176, 0.5], ["Al", "2a", 0, 0, 0], ["B", "4g", 0.3759, 0.8759, 0]], "relaxed_in": "r²SCAN", "starting_structure": "a calculated one from the Alexandria database"}, "ground_state": {"method": "r²SCAN", "program": "our DFT code", "energy_above_hull_meV_per_atom": 83, "magnetic_order": "ferromagnetic"}, "notes_on_the_results": {"notes": ["Within 1.5 eV of the Fermi level the density of states, per eV and atom and averaged over about 0.1 eV, is highest (2.07) at −1.35 eV. It stays above half of that from −2.33 to −0.88 eV, which reaches beyond those 1.5 eV. Within 1.5 eV of the Fermi level it is lowest (0.29) at +0.05 eV."]}, "run_times": {"this_property": ["Our DFT code, r²SCAN single point with density of states (20 atoms, 325 k-points, 1,472-point k-mesh for the density of states, spin-polarised): 2.3 min on 16 vCPUs (Intel Xeon)."]}}